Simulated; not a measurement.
{"formula": "Sr4PtO6", "space_group": "R-3c", "property": "effective masses", "method": {"name": "r²SCAN without spin–orbit coupling or phonons, as the bare bands' conductivity masses, averaged over each edge's carriers at 300 K", "program": "The DFT code and BoltzTraP2 26.3.1"}, "notes": ["A carrier's mass is the harmonic mean over directions.", "The distance to the next band is the least at one k-point, among the states within 0.1 eV of the edge.", "Spin–orbit coupling on its heavy atoms can change the masses markedly.", "The remaining notes are on the crystal's structure and ground state.", "In our tests on compounds of Rh, Ir, Pd, Pt or Au with oxygen or a halogen, the gap in r²SCAN was typically 30 to 50% narrower than HSE06's, which may itself be too wide."], "caution": "Some of these results are doubtful; see the notes after them.", "values": {"electron_mass_mₑ": 3.3, "electron_masses_by_direction_mₑ": {"in the ab plane": 3.4, "along c": 3.1}, "electron_density_of_states_mass_mₑ": 11, "effective_density_of_conduction_states_at_300_K_per_cm3": 8.6e+20, "conduction_bottom_at": "Γ", "distance_to_the_next_conduction_band_eV": 0.0, "hole_mass_mₑ": 3.2, "hole_masses_by_direction_mₑ": {"in the ab plane": 3.6, "along c": 2.6}, "hole_density_of_states_mass_mₑ": 4.2, "effective_density_of_valence_states_at_300_K_per_cm3": 2.2e+20, "valence_top_at": "Γ", "distance_to_the_next_valence_band_eV": 0.02}, "structure": {"cell": {"a": 9.748, "c": 11.912}, "sites": [["Sr", "6a", 0, 0, 0.25], ["Sr", "18e", 0.3679, 0, 0.25], ["Pt", "6b", 0, 0, 0], ["O", "36f", 0.0273, 0.1852, 0.4]], "relaxed_in": "r²SCAN", "starting_structure": "a measured one from the Crystallography Open Database"}, "ground_state": {"method": "r²SCAN", "program": "dft", "energy_above_hull_meV_per_atom": 0, "magnetic_order": "none"}, "notes_on_the_results": {"notes": ["Two bands meet at the conduction bottom."], "on_the_method": {"known_error": "We have no test on bands as narrow as its electrons' and holes', whose masses depend strongly on the functional, and whose real carriers often hop as small polarons."}}, "run_times": {"this_property": ["r²SCAN single point with band energies, 5 runs (22 atoms, 32 k-points): from 8 s (bands at 28 k-points) to 64 s (bands at 320 k-points) on 16 vCPUs, summing to 3.4 min.", "r²SCAN single point with band energies (22 atoms, 32 k-points, bands at 1 k-point): 7 s on 4 vCPUs (AMD EPYC).", "BoltzTraP2, band interpolation and Boltzmann transport (22 atoms, 10 bands, 430 irreducible k-points): 5 s on 4 vCPUs (AMD EPYC).", "Together these used 55 vCPU-minutes."]}}